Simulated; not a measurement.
{"formula": "Tl2AuF8", "space_group": "C2/m", "property": "relaxed structure and formation energy", "method": {"name": "r²SCAN", "program": "our DFT code", "known_error": "On oxides and halides in our tests, it missed measured formation enthalpies by 0.07 eV per atom and volumes by 1% on average. Its competing phases and elements may have used any of our builds. Put on one zero, their energies agreed within 0.13 meV per atom in nine of ten, but about one magnetic run in fifty ended in another state."}, "notes": ["A learned potential took the relaxation's first steps, and DFT finished it. No distortion of lower symmetry was looked for, except any that an order of spins or orbitals brings, so the crystal may be unstable against one.", "The values with spin–orbit coupling rest on a further run, with no atom moved and the spins started along c. All the others leave it out. In our tests on six compounds, our DFT code and VASP differed by 0.01 eV per atom on average in the coupling's effect on the formation energy.", "The hull is built from a list of measured and predicted phases of these elements, in the same method. Most of those were relaxed by a learned potential and then loosely by DFT, which in a few left the potential's cell as it was.", "In our tests the cohesive energies of 22 transition metals missed by 0.4 eV per atom on average, and a compound carries its elements' errors in proportion.", "Without spin–orbit coupling, which lowers free atoms of Tl, Pb, Bi and Po, the cohesive energy is too high.", "A label such as F1 counts that element's sites, in the structure's order.", "The formation energy is relative to hcp Tl, fcc Au and F₂ molecules.", "Our list of phases has no other structure of this formula, so none was compared.", "Its gap is called direct or indirect in the zone of the magnetic cell, which is twice as large as the crystal's primitive cell and folds its bands.", "With spin–orbit coupling a gap in r²SCAN is usually too narrow, so it needn't be nearer the real one than the gap without.", "r²SCAN can choose the wrong magnetic order, or give one to a crystal that really has none."], "caution": "Some of these results are doubtful; see the notes after them.", "values": {"formation_energy_eV_per_atom": -1.688, "energy_above_hull_meV_per_atom": 59, "cohesive_energy_eV_per_atom": 3.02, "band_gap_eV": 0.14, "gap_is_direct": false, "least_direct_gap_eV": 0.2, "density_g_per_cm3": 8.03, "volume_Å3_per_atom": 14.24, "magnetic_order": "antiferromagnetic", "kind_of_order_is_decided_in_this_method": true, "net_moment_μB_per_formula_unit": 0.0, "formation_energy_with_spin_orbit_eV_per_atom": -1.664, "band_gap_with_spin_orbit_eV": 0.0, "dimensions_of_bonding": 3, "is_polar": false, "nearest_neighbours_Å": {"Au–F": 2.09, "Tl–F": 2.16}, "neighbours": {"Tl": "8 F at 2.16 to 2.42 Å", "Au": "4 F at 2.09 Å [AuF₄ square, angles 79 to 101°]", "F1": "2 Tl at 2.16 Å (140° apart)", "F2": "2 Tl at 2.22 Å (108° apart)", "F3": "1 Au at 2.09 Å and 2 Tl at 2.35 and 2.42 Å"}, "shortest_distances_of_other_pairs_Å": {"Tl–Tl": 3.59, "Tl–Au": 3.63}, "lowest_mixture_of_other_formulas": [{"formula": "TlF3", "space_group": "Pnma", "share_of_atoms": 0.485, "formation_energy_eV_per_atom": -2.006, "structure_is_from": "the Materials Project"}, {"formula": "TlAuF6", "space_group": "P4_12_12", "share_of_atoms": 0.485, "formation_energy_eV_per_atom": -1.597, "structure_is_from": "the Materials Project"}, {"formula": "Au", "share_of_atoms": 0.03}], "energy_above_that_mixture_meV_per_atom": 59}, "structure": {"cell": {"a": 7.222, "b": 10.857, "c": 4.073, "beta": 101.12}, "sites": [["Tl", "4g", 0, 0.3346, 0], ["Au", "2a", 0, 0, 0], ["F", "4h", 0, 0.267, 0.5], ["F", "4i", 0.3784, 0, 0.7185], ["F", "8j", 0.187, 0.1484, 0.0784]], "relaxed_in": "r²SCAN", "before_relaxation": {"source": "a calculated one from the Alexandria database", "space_group": "C2/m", "cell": {"a": 7.46, "b": 10.965, "c": 4.168, "beta": 100.9}, "sites": [["Tl", "4g", 0, 0.3345, 0], ["Au", "2a", 0, 0, 0], ["F", "4h", 0, 0.2688, 0.5], ["F", "4i", 0.3796, 0, 0.7228], ["F", "8j", 0.1838, 0.1474, 0.0739]]}}, "notes_on_the_results": {"notes": ["Through its 8 F, Tl shares edges with 3 Tl and 1 Au, and corners with 2 Tl and 2 Au. Through its 4 F, Au shares edges with 2 Tl, and corners with 4 Tl.", "With spin–orbit coupling any gap is at most 0.04 eV.", "Without a U, the gap in r²SCAN of a compound with moments on an open d shell can be several times too narrow."]}, "run_times": {"relaxation_and_ground_state": ["The learned potential PET-MAD, first guess at the structure, which DFT may not use (11 atoms): 14 s on 4 vCPUs (AMD EPYC).", "Our DFT code, r²SCAN single point, 3 runs (11 atoms): from 14 s (128 k-points, light settings) to 23 s (128 k-points, spin-polarised, light settings) on 4 vCPUs (Intel Xeon), summing to 53 s.", "Our DFT code, r²SCAN single point, 8 runs (spin-polarised): from 4 s (22 atoms, 64 k-points, light settings) to 36 s (11 atoms, 600 k-points) on 16 vCPUs, summing to 1.9 min.", "Our DFT code, r²SCAN relaxation (11 atoms, 250 k-points, spin-polarised, 7 steps): 32 s on 16 vCPUs (Intel Xeon).", "Our DFT code, r²SCAN single point with band energies, 3 runs (22 atoms, spin-polarised): from 5 s (36 k-points, bands at 11 k-points) to 41 s (300 k-points, bands at 34 k-points) on 16 vCPUs, summing to 73 s.", "Our DFT code, r²SCAN+SOC single point with band energies (22 atoms, 36 k-points, bands at 11 k-points): 61 s on 16 vCPUs (Intel Xeon).", "Together these used 79 vCPU-minutes."]}}